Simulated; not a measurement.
{"capacitor": "A film of wurtzite Ga₀.₆₇Sc₀.₃₃N (0001), 8 cation planes thick, at the polar bulk's lattice, between Si-ended NiSi₂(111) electrodes", "model": "It's a periodic stack at 0 K, which starts as one domain with abrupt, coherent interfaces, though the search may move their outermost anions. One slab of the electrode joins the film's top to the next image's bottom, which shorts the capacitor. The cell's area is 85.2 Å², each plane has 9 of the film's cations, and the electrodes are strained onto it. The alloy is one ordered arrangement, with the same composition in every layer, and its rarer cations in zigzag chains of neighbours across the film, so its gap can differ from a random alloy's. Unless a change is named, the film starts stoichiometric, in whole bilayers. Polarisation is counted from the flat, layered form's, so it points to the metal-polar face.", "method": "Plane-wave PAW DFT in VASP 6.6.1 at 520 eV, with 2 irreducible k-points, Gaussian smearing of 0.15 eV and no spin. For each face the learned potential PET-MAD proposed structures, from a basin-hopping search of the registry and the outermost atoms' places, at one orientation of the electrode. Where it found several low ones, they were ranked by three DFT steps each, in a film of 6 cation planes whose middle was held as in the bulk. The whole stack's atoms and its third cell vector were then relaxed in r²SCAN+rVV10, with PET-MAD proposing the steps. Every other method is a single point on that structure. A barrier is the distance from the Fermi level to the film's band edge, extrapolated to its outermost cations along the straight line of the electrostatic potential at its middle's atoms, whose slope is the field. In a polar (001) fluorite that line is fitted with a tail from each face, which falls to 31% a plane, so its field is the one that the middle would have without the faces' distortions. r²SCAN+rVV10's edges are those of a crystal that repeats the film's middle, on a Γ-centred mesh and without spin–orbit coupling. Each other method's edges are those, moved by its difference from r²SCAN+rVV10 in the bulk. r²SCAN+rVV10, PBEsol, LDA and RPBE, whose gaps are too small, are each self-consistent in the whole stack. The values with HSE06's edges keep r²SCAN+rVV10's potential and Fermi level in the stack. The polarisation is the Berry phase of the crystal that repeats the middle, and the displacement field adds the electrons' response to the film's field, by PBEsol's optical permittivity. A layer's offset is null where it lacks a fifth or more of the bulk's anions. A contact is a pair within 1.2 times the sum of its covalent radii, and isn't a bond where anions lie between two metals.", "known_errors": "These ideal interfaces miss our marks against measured ones, which are rough, oxidised and full of defects. Our 52 barriers with HSE06's edges are a mean of 0.6 eV (28%) off, counting three that we couldn't calculate as wholly wrong, and their changes between electrodes 0.47 eV (94%), with 71% of signs right. In GaN the Fermi level always came out too near the valence band, by up to 1.2 eV. In our own tests, HSE06 in the whole stack differed from its edges alone by a mean of 0.15 eV, and by up to 0.7 (25%). An electrode twice as thick moved two stacks' barriers by up to 0.07 eV (3%), and Quantum ESPRESSO matched VASP's PBEsol barriers to a mean of 0.01 eV (under 1%). The barriers' changes on switching also miss our mark. Eight are a mean of 0.7 eV (130%) from measured ones, which is worse than guessing no change. SrRuO₃'s screening length on BaTiO₃ is 2.1 and 3.4 times two measured ones. An electrode twice as thick moved two stacks' changes by 0.05 eV (14 and 10%). Faces of nearly the same energy can have very different barriers, and the search can miss a lower one. Between HfO₂, Hf₀.₅Zr₀.₅O₂ and ZrO₂ on one electrode, beyond the usual shift between those films, 30% of the barriers differed by over 0.25 eV (14% of their mean), and the worst by 2.5 eV, which can reverse the change on switching. So such a difference may come from the face that was found, and not from the film or electrode.", "numerical_checks": "The relaxation took 5 DFT points, and left a largest force of 0.026 eV/Å. A single point with spin ended with no moment over 0.05 µB. A finer k-mesh moves PBEsol's barriers by up to 0.049 eV (1.6% of its gap), and the voltage across the film from -0.080 to -0.118 V (by 47%).", "the_film's_bulk": {"lattice": "stress-free", "atoms_in_its_cell": 12, "that_cell's_r²SCAN+rVV10_edges_A": [5.725, 5.725, 5.174], "angles_deg": [90.0, 90.0, 120.0], "gaps_eV": {"r²SCAN+rVV10": 3.49, "PBEsol": 3.05, "LDA": 3.09, "RPBE": 3.19, "HSE06": 4.32}, "the_polar_phase's_r²SCAN+rVV10_polarisation_across_the_film_uC_per_cm2": 114.9, "its_PBEsol_optical_permittivity": 6.32}, "the_electrodes": {"crystal": "fluorite-type NiSi₂", "face": "Si-ended NiSi₂(111)", "r²SCAN+rVV10_bulk_a_b_c_A": [5.373, 5.373, 5.373], "principal_strains_to_fit_the_film_percent": [-1.3, -1.4], "atomic_planes": 9, "atoms_in_its_first_plane": {"Si": 7}}, "on_switching": {"about": "The downward state is the upward one inverted. Each polarity has its own lowest interfaces, so these include any change in their bonding or registry, which a real electrode may not follow. The effective screening length is ε₀ times the barrier's change over the displacement field's, and is negative where that bonding outweighs the imperfect screening.", "either_electrode": {"electron_barrier_with_the_polarisation_pointing_away_less_towards_it_eV": {"r²SCAN+rVV10": 0.04, "PBEsol": 0.08, "LDA": 0.08, "RPBE": 0.08, "the_methods_agree_in_sign": "too close to tell", "PBEsol_on_a_finer_k-mesh": 0.12}, "r²SCAN+rVV10_effective_screening_length_A": 0.002}}, "polarised_upwards": {"outcome": "It stays polar, with 100% of the bulk's polarisation across its middle.", "between_the_outermost_cation_planes_A": 18.12, "barriers_at_the_bottom_and_top_eV": {"HSE06's edges on r²SCAN+rVV10's line-up": {"for_electrons": [2.14, 2.1], "for_holes": [2.18, 2.22]}, "r²SCAN+rVV10": {"for_electrons": [1.81, 1.77], "for_holes": [1.67, 1.71]}, "PBEsol": {"for_electrons": [1.51, 1.43], "for_holes": [1.53, 1.61]}, "LDA": {"for_electrons": [1.53, 1.45], "for_holes": [1.55, 1.63]}, "RPBE": {"for_electrons": [1.63, 1.56], "for_holes": [1.55, 1.62]}, "PBEsol_on_a_finer_k-mesh": {"for_electrons": [1.5, 1.38], "for_holes": [1.54, 1.66]}}, "upward_field_in_the_film_MV_per_cm": {"r²SCAN+rVV10": -0.2, "PBEsol": -0.4, "LDA": -0.4, "RPBE": -0.4}, "r²SCAN+rVV10_in_the_middle": {"upward_polarisation_of_its_structure_at_no_field_uC_per_cm2": 114.9, "upward_displacement_field_uC_per_cm2": 114.7, "strain_across_the_film_percent": 0.1}, "r²SCAN+rVV10_cation_planes_from_the_bottom": {"height_A": [0.0, 2.56, 5.16, 7.75, 10.34, 12.92, 15.5, 18.12], "cations'_offset_above_their_layer's_anions_A": [0.54, 0.57, 0.58, 0.58, 0.58, 0.58, 0.57, 0.63], "that_offset_in_the_bulk_A": [0.58, 0.58, 0.58, 0.58, 0.58, 0.58, 0.58, 0.58], "states_at_the_Fermi_level_per_eV_and_cation": [0.0086, 0.0014, 0.00017, 5.2e-05, 0.00017, 0.0011, 0.0087, 0.056], "cations'_mean_Bader_charge_e": [1.69, 1.7, 1.7, 1.7, 1.7, 1.69, 1.69, 1.5]}, "r²SCAN+rVV10_interfaces": {"bottom": {"outermost_cations_to_the_electrode's_first_plane_A": 2.43, "that_plane's_buckling_A": 0.13, "outermost_non-metals'_heights_beyond_those_cations_A": {"N": [-0.08, -0.01, 0.63, 0.68, 0.69, 0.7, 0.73, 0.75, 0.77]}, "contacts_from_the_film_to_the_electrode": [{"pair": "N–Si", "per_nm2": 8.2, "shortest_and_mean_A": [1.77, 1.8]}, {"pair": "Ga–Si", "per_nm2": 1.2, "shortest_and_mean_A": [2.79, 2.79]}, {"pair": "Sc–Si", "per_nm2": 5.9, "shortest_and_mean_A": [2.82, 3.02]}, {"pair": "Sc–Ni", "per_nm2": 1.2, "shortest_and_mean_A": [3.3, 3.3]}], "Bader_charge_of_the_electrode's_nearer_half_e_per_nm2": 5.11, "outermost_non-metals'_mean_Bader_charges_e": {"N": -1.83}, "search": "PET-MAD relaxed 192 structures, and DFT tried 4. In J/m² over the chosen one they had 0.00, 0.01, 0.04, 0.06 in r²SCAN+rVV10, roughly, and 0.00, 0.04, 0.04, 0.06 on PET-MAD."}, "top": {"outermost_cations_to_the_electrode's_first_plane_A": 2.36, "that_plane's_buckling_A": 0.14, "outermost_non-metals'_heights_beyond_those_cations_A": {"N": [-0.68, -0.64, -0.63, -0.63, -0.63, -0.63, -0.61, -0.6, -0.59]}, "contacts_from_the_film_to_the_electrode": [{"pair": "Ga–Si", "per_nm2": 7.0, "shortest_and_mean_A": [2.52, 2.55]}, {"pair": "Sc–Si", "per_nm2": 8.2, "shortest_and_mean_A": [2.76, 3.08]}, {"pair": "Sc–Ni", "per_nm2": 1.2, "shortest_and_mean_A": [2.89, 2.89]}], "Bader_charge_of_the_electrode's_nearer_half_e_per_nm2": -2.17, "outermost_non-metals'_mean_Bader_charges_e": {"N": -1.64}, "search": "PET-MAD relaxed 192 structures, and DFT tried 4. In J/m² over the chosen one they had 0.08, 0.00, 0.10, 0.17 in r²SCAN+rVV10, roughly, and -0.05, 0.00, 0.04, 0.07 on PET-MAD."}}, "r²SCAN+rVV10_structure": {"formula": "Ga48N72Sc24Si42Ni21", "cell_A": [[0.0, 9.916, 0.0], [-8.587, 4.958, 0.0], [3.783, -0.644, 30.864]], "only_these_atoms_are_printed": "those from 0.7 Å inside the outermost cations' planes to 3.7 Å outside", "atoms_x_y_z_A": "Ni -2.57 6.43 -3.48; Ni -1.60 2.91 -3.47; Ni -7.55 10.51 -3.46; Ni -5.26 3.77 -3.43; Ni -6.46 6.93 -3.41; Ni -0.05 9.27 -3.35; Ni -3.95 9.92 -3.18; Si -1.00 4.95 -2.50; Si -7.11 12.56 -2.47; Si -3.67 2.47 -2.45; Si -1.93 8.38 -2.42; Si -0.16 1.52 -2.40; Si -4.53 6.02 -2.38; Si -6.20 8.89 -2.37; N -6.95 12.05 -0.77; N -1.38 8.10 -0.75; N -3.82 2.99 -0.73; N -4.11 6.56 -0.70; N -0.90 4.95 -0.69; N -0.74 1.71 -0.68; N -6.61 8.48 -0.63; Sc -2.97 4.88 -0.11; Sc -0.02 9.74 -0.09; Ga -0.16 6.69 -0.09; Ga -8.48 8.32 -0.03; Ga -5.69 3.41 0.00; N -6.63 5.05 0.01; Sc -5.72 10.29 0.03; Ga -2.67 1.59 0.07; N -3.76 9.94 0.08; Ga -5.85 6.78 0.10; Ga -3.10 8.15 0.10; N -5.84 9.87 17.45; N -8.46 8.28 17.49; N -2.73 8.18 17.49; N -0.03 6.75 17.49; N -2.82 1.81 17.50; N -5.56 6.60 17.50; N -5.81 13.11 17.51; N -0.04 0.19 17.53; N -2.92 4.87 17.53; Sc -3.80 9.93 17.82; Ga -6.60 8.19 18.10; Ga -6.77 11.47 18.11; Ga -0.89 8.40 18.12; Ga -3.93 3.30 18.13; Ga -0.97 1.84 18.13; Ga -3.68 6.58 18.13; Sc -0.94 4.99 18.24; Sc -6.66 4.98 18.33; Si -7.41 10.75 20.44; Si -1.32 2.83 20.45; Si -2.65 6.49 20.45; Si -6.35 7.28 20.46; Si -4.94 3.59 20.49; Si -0.18 9.16 20.50; Si -3.81 9.96 20.58; Ni -0.94 5.05 21.13; Ni -4.74 5.76 21.22; Ni -8.30 6.36 21.30; Ni -3.35 2.19 21.34; Ni -7.02 12.85 21.34; Ni -5.88 9.31 21.41; Ni -2.18 8.53 21.42"}}, "run_times": ["r²SCAN+rVV10 relaxation of the film's bulk crystal in VASP (12 atoms): 2,626 s on 32 vCPUs (AMD EPYC).", "r²SCAN+rVV10, PBEsol, LDA, RPBE, TASK band edges of the film's bulk crystal in VASP (12 atoms): 239 s on 32 vCPUs (AMD EPYC).", "HSE06 band edges of the film's bulk crystal in VASP (12 atoms): 3,749 s on 32 vCPUs (AMD EPYC).", "r²SCAN+rVV10 Berry phases and PBEsol optical permittivity of the film's bulk crystal in VASP (12 atoms): 886 s on 32 vCPUs (AMD EPYC).", "r²SCAN+rVV10 relaxation of an electrode's bulk crystal in VASP (12 atoms): 1,356 s on 16 vCPUs (AMD EPYC).", "search for an interface's structure with the learned potential PET-MAD, 2 runs (135 atoms): 565 to 687 s each on 32 vCPUs (AMD EPYC, Intel Xeon).", "first relaxation of a capacitor with the learned potential PET-MAD, 8 runs (171 to 207 atoms): 14 to 22 s each on 8 vCPUs (AMD EPYC, Intel Xeon).", "r²SCAN+rVV10 relaxation of a capacitor in VASP, with steps from PET-MAD, 8 runs (171 to 207 atoms): 2,826 to 6,575 s each on 32 vCPUs (AMD EPYC, Intel Xeon).", "r²SCAN+rVV10 single point of a capacitor in VASP, with Bader charges by critic2 (207 atoms): 2,727 s on 32 vCPUs (AMD EPYC).", "PBEsol, LDA, RPBE single points of a capacitor in VASP (207 atoms): 2,584 s on 32 vCPUs (Intel Xeon).", "PBEsol single point of a capacitor in VASP (207 atoms): 1,663 s on 32 vCPUs (AMD EPYC).", "r²SCAN+rVV10 single point of a capacitor with spin in VASP (207 atoms): 10,775 s on 32 vCPUs (AMD EPYC).", "r²SCAN+rVV10 band edges and Berry phase of a crystal that repeats the film's middle in VASP (12 atoms): 106 s on 32 vCPUs (AMD EPYC)."]}